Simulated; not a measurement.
{"series": "Core levels after adsorption of chlorinating gases on Ir(111), with a quarter layer of O in fcc hollows (2×2)", "what_changes": "the gas", "about": "These values are gathered from the members' own records, and the series may have further members that aren't given here. A pair of members is compared in the methods that have both. The methods disagree on it if two put it in opposite orders, each by more than any stated margin, and it's otherwise too close to tell if one is within that margin. Signs are counted likewise. A percentage is null where the mean size is within the margin. Agreement between methods doesn't show that they're right.", "quantities": [{"quantity": "Cl 2p3/2 binding energy from the Fermi level, in eV", "methods_and_checks": ["Plane-wave PAW DFT in VASP 6.6.1, as the difference of total energies with and without a core hole, corrected on a surface for the hole's periodic images. Each functional takes the same structure, which r²SCAN+rVV10 in our DFT code relaxed, mostly from a learned potential's proposal. Each element's binding energies are tied to one measured line, so the functionals' agreement on their size shows little, and it's their changes between members that test them. The runs have a frozen core, and on our test molecules r²SCAN's 2p shifts of Al, Si, P and S were on average 6 to 7% larger than all-electron PySCF's, by up to 0.6 eV, and some metals' were off by as large a share or more. A small shift whose initial- and final-state parts nearly cancel can be off by a larger one. A member with unlike atoms of an element gives the sort that its note names. Unless the quantity names an element, that atom can be of another element from one member to the next, as the one that binds comes first. Outside metals each face has its own zero, its vacuum level, so a change of binding energy between faces includes that of their potentials, and spectra wouldn't show it as it stands. Members can differ in their site and coverage, and their own records have the known errors."], "members": [{"member": "HCl", "note": "2p3/2 of Cl in HCl, bonded to H, and to Ir of the surface", "r²SCAN": 200.17, "RPBE": 200.2, "PBEsol": 200.12}, {"member": "Cl2", "note": "2p3/2 of Cl in Cl2, bonded to Cl, and to Ir of the surface", "r²SCAN": 198.23, "RPBE": 198.33, "PBEsol": 198.42}, {"member": "BCl3", "note": "2p3/2 of Cl in BCl3, bonded to B, and to Ir of the surface; its own record has a doubt; its sort is unchecked against measurements", "r²SCAN": 198.07, "RPBE": 198.18, "PBEsol": 198.2}, {"member": "SOCl2", "note": "2p3/2 of Cl in SOCl2, bonded to S", "r²SCAN": 197.91, "RPBE": 197.92, "PBEsol": 197.96}], "agreement": {"margin": 0.1, "all methods": {"on_each_member's_sign": {"agree": 4, "disagree": 0}, "on_each_pair's_order": {"agree": 6, "disagree": 0}}, "RPBE against r²SCAN": {"on_each_member's_sign": {"agree": 4, "disagree": 0}, "on_each_pair's_order": {"agree": 6, "disagree": 0}, "mean_difference": 0.0625, "mean_absolute_difference_as_percent_of_the_mean_size": 0.0, "mean_absolute_difference_in_changes_between_members_as_percent_of_their_mean_size": 5.3}, "PBEsol against r²SCAN": {"on_each_member's_sign": {"agree": 4, "disagree": 0}, "on_each_pair's_order": {"agree": 6, "disagree": 0}, "mean_difference": 0.08, "mean_absolute_difference_as_percent_of_the_mean_size": 0.1, "mean_absolute_difference_in_changes_between_members_as_percent_of_their_mean_size": 11.5}}}, {"quantity": "shift of the named atom's line from the free molecule's, in eV", "methods_and_checks": ["Plane-wave PAW DFT in VASP 6.6.1, as the difference of total energies with and without a core hole, corrected on a surface for the hole's periodic images. Each functional takes the same structure, which r²SCAN+rVV10 in our DFT code relaxed, mostly from a learned potential's proposal. Each element's binding energies are tied to one measured line, so the functionals' agreement on their size shows little, and it's their changes between members that test them. The runs have a frozen core, and on our test molecules r²SCAN's 2p shifts of Al, Si, P and S were on average 6 to 7% larger than all-electron PySCF's, by up to 0.6 eV, and some metals' were off by as large a share or more. A small shift whose initial- and final-state parts nearly cancel can be off by a larger one. A member with unlike atoms of an element gives the sort that its note names. Unless the quantity names an element, that atom can be of another element from one member to the next, as the one that binds comes first. Outside metals each face has its own zero, its vacuum level, so a change of binding energy between faces includes that of their potentials, and spectra wouldn't show it as it stands. Members can differ in their site and coverage, and their own records have the known errors."], "members": [{"member": "HCl", "note": "2p3/2 of Cl in HCl, bonded to H, and to Ir of the surface; counted from free HCl's Cl bonded to H", "r²SCAN": -1.5, "RPBE": -1.72, "PBEsol": -1.54}, {"member": "Cl2", "note": "2p3/2 of Cl in Cl2, bonded to Cl, and to Ir of the surface; counted from free Cl2's Cl bonded to Cl", "r²SCAN": -3.98, "RPBE": -4.04, "PBEsol": -3.75}, {"member": "BCl3", "note": "1s of B in BCl3, bonded to 3 Cl, and to O of the surface; counted from free BCl3's B bonded to 3 Cl; its own record has a doubt; its sort is unchecked against measurements", "r²SCAN": -3.15, "RPBE": -3.19, "PBEsol": -3.02}, {"member": "SOCl2", "note": "2p3/2 of S in SOCl2, bonded to O and 2 Cl, and to Ir of the surface; counted from free SOCl2's S bonded to O and 2 Cl", "r²SCAN": -2.9, "RPBE": -3.01, "PBEsol": -2.82}], "agreement": {"margin": 0.1, "all methods": {"on_each_member's_sign": {"agree": 4, "disagree": 0}, "on_each_pair's_order": {"agree": 6, "disagree": 0}}, "RPBE against r²SCAN": {"on_each_member's_sign": {"agree": 4, "disagree": 0}, "on_each_pair's_order": {"agree": 6, "disagree": 0}, "mean_difference": -0.107, "mean_absolute_difference_as_percent_of_the_mean_size": 3.7, "mean_absolute_difference_in_changes_between_members_as_percent_of_their_mean_size": 7.7}, "PBEsol against r²SCAN": {"on_each_member's_sign": {"agree": 4, "disagree": 0}, "on_each_pair's_order": {"agree": 6, "disagree": 0}, "mean_difference": 0.1, "mean_absolute_difference_as_percent_of_the_mean_size": 4.2, "mean_absolute_difference_in_changes_between_members_as_percent_of_their_mean_size": 11.2}}}, {"quantity": "shift from the substrate's own line, of a surface atom that the species has changed, in eV", "methods_and_checks": ["Plane-wave PAW DFT in VASP 6.6.1, as the difference of total energies with and without a core hole, corrected on a surface for the hole's periodic images. Each functional takes the same structure, which r²SCAN+rVV10 in our DFT code relaxed, mostly from a learned potential's proposal. Each element's binding energies are tied to one measured line, so the functionals' agreement on their size shows little, and it's their changes between members that test them. The runs have a frozen core, and on our test molecules r²SCAN's 2p shifts of Al, Si, P and S were on average 6 to 7% larger than all-electron PySCF's, by up to 0.6 eV, and some metals' were off by as large a share or more. A small shift whose initial- and final-state parts nearly cancel can be off by a larger one. A member with unlike atoms of an element gives the sort that its note names. Unless the quantity names an element, that atom can be of another element from one member to the next, as the one that binds comes first. Outside metals each face has its own zero, its vacuum level, so a change of binding energy between faces includes that of their potentials, and spectra wouldn't show it as it stands. Members can differ in their site and coverage, and their own records have the known errors."], "members": [{"member": "HCl", "note": "4f7/2 of surface Ir bonded to 9 Ir, and to Cl of the species", "r²SCAN": -0.47, "RPBE": -0.47, "PBEsol": -0.44}, {"member": "Cl2", "note": "4f7/2 of surface Ir bonded to 9 Ir, and to Cl of the species", "r²SCAN": -0.26, "RPBE": -0.26, "PBEsol": -0.25}, {"member": "BCl3", "note": "4f7/2 of surface Ir bonded to 9 Ir, and to Cl of the species; its own record has a doubt; its sort is unchecked against measurements", "r²SCAN": -0.31, "RPBE": -0.3, "PBEsol": -0.29}, {"member": "SOCl2", "note": "4f7/2 of surface Ir bonded to 9 Ir, and to S of the species", "r²SCAN": -0.18, "RPBE": -0.2, "PBEsol": -0.2}], "agreement": {"margin": 0.1, "all methods": {"on_each_member's_sign": {"agree": 4, "disagree": 0}, "on_each_pair's_order": {"agree": 3, "disagree": 0, "too_close_to_tell": 3}}, "RPBE against r²SCAN": {"on_each_member's_sign": {"agree": 4, "disagree": 0}, "on_each_pair's_order": {"agree": 3, "disagree": 0, "too_close_to_tell": 3}, "mean_difference": -0.0025, "mean_absolute_difference_as_percent_of_the_mean_size": 2.5, "mean_absolute_difference_in_changes_between_members_as_percent_of_their_mean_size": 9.8}, "PBEsol against r²SCAN": {"on_each_member's_sign": {"agree": 4, "disagree": 0}, "on_each_pair's_order": {"agree": 3, "disagree": 0, "too_close_to_tell": 3}, "mean_difference": 0.01, "mean_absolute_difference_as_percent_of_the_mean_size": 6.6, "mean_absolute_difference_in_changes_between_members_as_percent_of_their_mean_size": 17.4}}}]}